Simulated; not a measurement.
{"step": "Si–H + H′₂ → Si–H′ + HH′", "site": "a dangling bond on Si, backed by three O", "place": "4.3 Å into the amorphous SiO₂ from interface 2, strained Si₀.₇₅Ge₀.₂₅(110) under SiO₂", "stack": "SiO₂ on strained Si₀.₇₅Ge₀.₂₅(110)", "series": ["a molecule that takes the H off one passivated site (at H127, a dangling bond on Si, backed by three O) in a stack of SiO₂ on strained Si₀.₇₅Ge₀.₂₅(110), by the molecule", "the step X–H + H′₂ → X–H′ + HH′ (X is the site's own atom), at the dangling bonds in a stack of SiO₂ on strained Si₀.₇₅Ge₀.₂₅(110)", "X–H + H′₂ → X–H′ + HH′ (X is the site's own atom), at the dangling bond that H127 leaves in a stack of SiO₂ on Si(110), and in stacks of the same bonding, by the channel's share of Ge"], "model": "The clean cell has 231 atoms and is 10.9 × 11.5 Å in the plane. It repeats 19 Å of Si₀.₇₅Ge₀.₂₅ and 12 Å of amorphous SiO₂, with no vacuum. In the plane the Si₀.₇₅Ge₀.₂₅ has r²SCAN's lattice constant of Si (a = 5.444 Å). The alloy has its share of Ge in each plane, at random, but its atoms that bond to the film's anions are all Si, and so are those that bear H. Its band edges are those of a 16-atom cell, which in r²SCAN lay within 0.06 eV (about 10% of the gap) of the mean of six random 64-atom ones. The film is one small, fully bonded network of about 2.3 g/cm³, which stands in for the glass. The channel's atoms with one, two and three bonds to O number 10, 1 and 0 at interface 1, and 10, 0 and 0 at interface 2. The cell has the bonds of a model of SiO₂ on Si(110). That is one of 48 networks that were annealed by switching bonds under a model of springs, with six H atoms on chosen sorts of site. The learned potential PET-MAD relaxed the lowest, and r²SCAN chose among eight for a low energy, a clean gap, a small field in the channel and a usual density. The cell was aged until 47 anneals and pushes with PET-MAD proposed nothing that r²SCAN put 0.01 eV lower. r²SCAN then relaxed its atoms and its period. A real interface has many local structures, and this is only one.", "method": "Plane-wave PAW DFT in our DFT code, with waves that fade out about a cutoff of 510 eV and end at 561, the one k-point (¼, ¼, ¼) and 0.01 eV of Gaussian smearing. A model of springs sketched routes for this step, with its possible partners and the sides from which they meet. A learned potential followed those, and proposed 3 routes. The meta-GGA r²SCAN took a single point at each one's top, and relaxed the ends of the lowest 1, with all atoms free in a fixed lattice. It ran a climbing-image nudged elastic band of five inner images on 1 of them. The screened hybrid HSE06 then relaxed that route's ends and band again. The values in the double range-separated hybrid HISS are single points on HSE06's structures. The values in r²SCAN+rVV10 and the GGA RPBE are single points on r²SCAN's structures. The periodic images of each stage's fitted dipole are removed by this study's own model of layered dielectrics. Every functional's start, top and end were solved with a search for lower electronic states. This is one step at one site of one model, and another mechanism can be lower. The energies have no vibrations, tunnelling or temperature.", "known_errors": "Against 10 measured activation energies of H₂'s reaction with dangling bonds and of the H's loss, with zero-point terms, HSE06 was 0.35 eV off on average (16% of their size). That missed our marks, but beat predicting no change between like cases. The others' mean misses were: HISS 0.36 eV (17%), r²SCAN 0.39 eV (18%). At the Si and Ge of a channel, its barriers counted from H₂ in the gas were on average 0.33 eV too low (21%), and its energies to free an H atom 0.48 eV too high (18%). Some of the measured barriers count from H₂ dissolved in the oxide, which could move that first error by 0.1 eV (6%) either way. Those are all in Si, SiGe, SiC or SiO₂, and no other material's, passivant's or step's energy was checked. In 162 cases drawn at random, a wider search from another seed found a top over 0.1 eV lower in r²SCAN for 11, by up to 1.05 eV (65% of its barrier). In 124 cases, VASP's r²SCAN barrier on the same structures differed by 0.01 eV on average (0.9%).", "conventions": "The reaction energy is the end's less the start's. Each is this route's own local minimum, with the reactants or the products side by side, and their lowest form can lie well under it. Atoms keep their numbers in the clean stack, but for added ones and the site's own H, which follow those, and z runs across the layers. Each near atom is given in one periodic image, so a bond may cross the cell's edge. An IAO charge is an atom's charge in our DFT code's intrinsic atomic orbitals.", "bonds_in_HSE06": {"broken": ["Si126–H232", "H233–H234"], "formed": ["Si126–H233", "H232–H234"]}, "barrier_eV": {"HSE06": 2.56, "HISS": 2.73, "r²SCAN": 2.5, "r²SCAN+rVV10": 2.5, "RPBE": 2.47}, "reverse_barrier_eV": {"HSE06": 2.45, "HISS": 2.63, "r²SCAN": 2.41, "r²SCAN+rVV10": 2.41, "RPBE": 2.32}, "reaction_energy_eV": {"HSE06": 0.11, "HISS": 0.1, "r²SCAN": 0.09, "r²SCAN+rVV10": 0.09, "RPBE": 0.15}, "eV over the neutral passivated site alone and H₂ in the gas": {"start": {"HSE06": 0.17, "HISS": 0.13, "r²SCAN": 0.11, "r²SCAN+rVV10": 0.02, "RPBE": 0.4}, "top": {"HSE06": 2.73, "HISS": 2.86, "r²SCAN": 2.62, "r²SCAN+rVV10": 2.51, "RPBE": 2.87}, "end": {"HSE06": 0.28, "HISS": 0.23, "r²SCAN": 0.21, "r²SCAN+rVV10": 0.11, "RPBE": 0.54}}, "agreement_of_the_functionals": {"spread_of_the_barrier": "0.26 eV, or 10% of HSE06's barrier", "all_give_the_reaction_energy_one_sign": true}, "paths": {"HSE06": {"distance_along_it_angstrom": [0.0, 0.63, 2.42, 4.6, 6.62, 8.58, 10.24], "uncorrected_energy_eV": [0.0, 0.02, 0.21, 2.56, 0.38, 0.23, 0.11], "lengths_angstrom": {"Si126–H232": [1.46, 1.46, 1.46, 1.69, 2.8, 3.03, 3.03], "Si126–H233": [3.61, 3.37, 2.71, 1.65, 1.45, 1.46, 1.46], "H232–H234": [3.3, 3.12, 2.32, 1.02, 0.74, 0.74, 0.74], "H233–H234": [0.74, 0.74, 0.74, 1.11, 1.98, 2.15, 2.44]}}, "r²SCAN": {"distance_along_it_angstrom": [0.0, 1.54, 3.15, 4.67, 6.72, 9.57, 10.43], "uncorrected_energy_eV": [0.0, 0.11, 0.32, 2.5, 0.37, 0.11, 0.09], "lengths_angstrom": {"Si126–H232": [1.46, 1.46, 1.46, 1.7, 2.79, 3.23, 3.04], "Si126–H233": [3.57, 2.85, 2.59, 1.65, 1.45, 1.46, 1.46], "H232–H234": [3.21, 2.67, 1.98, 1.02, 0.74, 0.74, 0.74], "H233–H234": [0.74, 0.74, 0.74, 1.12, 2.0, 2.09, 2.48]}}}, "hydrogen's_vibrations_in_r²SCAN": {"moving_atoms_with_all_others_held": ["H232", "H233", "H234"], "harmonic_modes_per_cm": {"start": [274, 301, 314, 378, 437, 822, 850, 2297, 4420], "top": ["1369i", 369, 732, 852, 1300, 1343, 1722, 1971, 2107], "end": [186, 268, 320, 364, 512, 821, 879, 2321, 4465]}, "zero_point_energy_to_add_eV": {"barrier": {"H": 0.019, "D": 0.013}, "reverse_barrier": {"H": 0.016, "D": 0.011}, "reaction_energy": {"H": 0.003, "D": 0.002}}}, "rates": {"about": "Estimates as (kT/h) exp(−barrier/kT), with any zero-point term above, and with no entropy or tunnelling. They are for atoms that already lie as at that end, so the supply of a reactant isn't in them. A barrier under 0.15 eV has none, nor has a path with no top between its ends, or an end that is held or that lies over a dip. The isotope ratio is from the harmonic partition functions of the modes above. An error of 0.1 eV is a factor of 18 at 125 °C, and of 6 at 400 °C.", "forward at 125 °C": {"log10_per_second": {"HSE06": -19.7, "HISS": -21.9, "r²SCAN": -19.0, "r²SCAN+rVV10": -19.0, "RPBE": -18.6}, "spread_in_decades": 3.3, "rate_over_that_with_D_for_every_moving_H": 1.7}, "forward at 400 °C": {"log10_per_second": {"HSE06": -6.2, "HISS": -7.4, "r²SCAN": -5.7, "r²SCAN+rVV10": -5.7, "RPBE": -5.5}, "spread_in_decades": 1.9, "rate_over_that_with_D_for_every_moving_H": 1.9}, "reverse at 125 °C": {"log10_per_second": {"HSE06": -18.3, "HISS": -20.6, "r²SCAN": -17.8, "r²SCAN+rVV10": -17.8, "RPBE": -16.7}, "spread_in_decades": 3.9, "rate_over_that_with_D_for_every_moving_H": 1.8}, "reverse at 400 °C": {"log10_per_second": {"HSE06": -5.3, "HISS": -6.7, "r²SCAN": -5.0, "r²SCAN+rVV10": -5.0, "RPBE": -4.3}, "spread_in_decades": 2.4, "rate_over_that_with_D_for_every_moving_H": 1.9}}, "electrons_in_HSE06": {"gap of Si₀.₇₅Ge₀.₂₅, eV": 0.9, "start": {"iao_charges": {"H232": -0.17, "H233": 0.02, "H234": -0.03, "Si126": 1.58}}, "top": {"iao_charges": {"H232": -0.12, "H233": -0.19, "H234": 0.15, "Si126": 1.58}, "localised orbitals over the valence edge of Si₀.₇₅Ge₀.₂₅": [{"eV": -2.07, "spin": "both", "filling": 1.0, "largest_shares": {"H233": 0.3, "H232": 0.22, "O204": 0.08, "O208": 0.07}}]}, "end": {"iao_charges": {"H232": -0.01, "H233": -0.16, "H234": 0.01, "Si126": 1.58}}}, "ends_in_HSE06": {"start": [{"atom": "H232", "bonds_angstrom": {"Si126": 1.462}}, {"atom": "H233", "bonds_angstrom": {"H234": 0.743}}, {"atom": "H234", "bonds_angstrom": {"H233": 0.743}}, {"atom": "Si126", "bonds_angstrom": {"H232": 1.462, "O208": 1.599, "O172": 1.614, "O204": 1.629}, "bond_angles_degrees": [107.0, 107.7, 110.0, 110.0, 110.0, 111.9]}], "end": [{"atom": "H232", "bonds_angstrom": {"H234": 0.739}}, {"atom": "H233", "bonds_angstrom": {"Si126": 1.458}}, {"atom": "H234", "bonds_angstrom": {"H232": 0.739}}, {"atom": "Si126", "bonds_angstrom": {"H233": 1.458, "O208": 1.6, "O172": 1.615, "O204": 1.63}, "bond_angles_degrees": [106.8, 107.9, 108.9, 110.0, 111.5, 111.6]}]}, "near_atoms_in_HSE06_angstrom": {"start": {"H234": [2.88, -0.79, -0.32], "H232": [-0.35, -0.15, -0.07], "H233": [3.15, -1.36, -0.7], "Si126": [-0.26, -1.51, 0.46], "O164": [1.11, 1.97, 1.12], "O172": [0.46, -1.49, 1.9], "O204": [0.54, -2.5, -0.55], "O208": [-1.72, -2.12, 0.67], "O194": [-0.01, -1.25, -2.74], "O206": [-1.71, 2.44, -1.48], "O190": [1.97, 0.44, -2.75], "Si139": [0.22, -2.71, -2.12], "O212": [2.83, -0.33, 2.1], "Si132": [0.64, -0.02, -3.51], "Si143": [1.89, -1.56, 2.59], "O201": [3.08, 1.72, -0.75], "O180": [-0.46, 1.15, -3.5], "Si141": [-0.97, 2.56, -2.92], "O162": [-3.79, 1.85, -0.01], "Si138": [3.15, 1.45, -2.35], "Si147": [-2.96, -3.13, 0.75], "O210": [-1.16, -3.54, -2.31], "Si158": [-3.16, 2.96, -0.97], "O199": [2.65, -2.94, 2.21], "O215": [-4.15, -2.39, -0.05], "O167": [-4.4, -0.63, -2.06], "Si152": [4.4, -0.25, 2.48], "Si140": [-4.61, -2.17, -1.6], "O211": [5.23, 0.48, 1.31], "O128": [4.71, -2.52, -1.79], "H129": [4.44, -3.41, -1.99], "O223": [-3.97, 1.25, -3.93]}, "top, those over 0.1 Å from the start": {"H234": [0.0, 0.0, 0.0], "H232": [-0.99, -0.07, 0.22], "H233": [1.02, -0.44, -0.07], "Si126": [-0.13, -1.51, 0.46], "O208": [-1.6, -2.17, 0.63], "O128": [4.68, -2.31, -1.65], "H129": [4.27, -3.17, -1.69]}, "end, those over 0.1 Å from the start": {"H234": [-2.35, -0.15, -1.21], "H232": [-1.88, -0.32, -1.75], "H233": [-0.27, -0.12, 0.07], "O172": [0.47, -1.59, 1.96], "O210": [-1.21, -3.45, -2.28], "O167": [-4.54, -0.64, -2.04], "Si140": [-4.7, -2.17, -1.54], "O128": [4.61, -2.48, -1.65], "H129": [4.25, -3.37, -1.66]}}, "run_times": ["r²SCAN relaxation in our DFT code (231 atoms): 51 s on 16 vCPUs (AMD EPYC).", "r²SCAN single point with a search for lower states in our DFT code, 4 runs (231 to 233 atoms): 149 to 216 s each on 16 vCPUs (AMD EPYC, Intel Xeon).", "sketches of the reaction's routes from a model of springs: 4 s on 2 vCPUs (AMD EPYC).", "searches for saddles and their ends with a learned potential, and not DFT (233 atoms): 117 s on one shared H100.", "r²SCAN single point in our DFT code, 3 runs (233 atoms): 41 to 70 s each on 16 vCPUs (AMD EPYC, AMD EPYC 9755, Intel Xeon).", "r²SCAN relaxation of a reaction's end in our DFT code, 2 runs (233 atoms): 106 to 121 s each on 16 vCPUs (AMD EPYC, Intel Xeon).", "r²SCAN elastic band in our DFT code (233 atoms): 3,606 s on 16 vCPUs (Intel Xeon).", "HSE06 relaxation in our DFT code (231 atoms): 279 s on 16 vCPUs (AMD EPYC).", "HSE06 single point with a search for lower states in our DFT code (231 atoms): 31 s on one H200.", "HSE06 relaxation of a reaction's end in our DFT code, 2 runs (233 atoms): 266 to 312 s each on 16 vCPUs (AMD EPYC, Intel Xeon 6975P-C).", "HSE06 elastic band in our DFT code (233 atoms): 3,600 s on 32 vCPUs (AMD EPYC).", "HSE06 single point with a search for lower states in our DFT code, 3 runs (233 atoms): 33 s each on one H100.", "HISS single point with a search for lower states in our DFT code, 3 runs (233 atoms): 48 to 49 s each on one H100.", "HISS single point with a search for lower states in our DFT code (231 atoms): 48 s on one H200.", "RPBE single point with a search for lower states in our DFT code, 4 runs (231 to 233 atoms): 98 to 253 s each on 16 vCPUs (AMD EPYC, Intel Xeon).", "r²SCAN+rVV10 single point with a search for lower states in our DFT code, 4 runs (231 to 233 atoms): 125 to 350 s each on 16 vCPUs (AMD EPYC, Intel Xeon).", "r²SCAN displacements of hydrogen in our DFT code, 3 runs (233 atoms): 1,049 to 1,596 s each on 16 vCPUs (Intel Xeon)."]}